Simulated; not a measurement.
{"formula": "HfZrO4", "space_group": "Cmmm", "property": "a dopant's or impurity's charge states, levels and formation energy", "of": {"defect": "interstitial P"}, "series": ["Guests between the atoms in HfZrO4 (Cmmm)", "P between the atoms in different crystals"], "results": {"r²SCAN": {"method": {"name": "r²SCAN supercell at one k-point, searched from several starting structures in PBEsol, corrected for its size, and set against HSE06's band edges, with the energies of the states that are stable or nearly so from a larger supercell of 144 atoms", "program": "VASP 6.6.1 for the supercells and the alignment of the band edges, and our DFT code for the host's permittivities, gap in HSE06 and competing phases, with our own scripts for the search, the relaxations and the size correction", "known_error": "As it's run here, against 10 measured levels of interstitials (all in Si or Ge), this method was 0.08 eV off on average, or 7% of the gap (18% at worst), where guessing mid-gap is 27% off. Any that it didn't find in the gap (2) count as at its edge. That passed our mark. The tests of the method as it's run here weren't blind: the calculation, and our rules for which values count, were refined after results on those cases had been seen, though nothing was fitted to them. Formation energies were checked only for 8 interstitial 3d metals in Si, and were 0.43 eV (16%) from measured ones on average, and mostly too low.", "formation_energies": "They are VASP's, all lowered by 0.04 eV, which is our DFT code's difference from it on single points at a charge of +3, each with its own elements. That is because VASP's PAW files here are lighter. At a charge of +5 the shifted energy still lies about 0.18 eV above our DFT code's."}, "values": {"host_band_gap_in_HSE06_eV": 5.3, "stable_charges": [5, 3, -1, -3, -4, -5], "further_charges_may_be_stable": true, "transition_levels": [{"charges": "+5/+3", "above_valence_band_eV": 2.64, "below_conduction_band_eV": 2.65}, {"charges": "+3/-1", "above_valence_band_eV": 3.77, "below_conduction_band_eV": 1.53}, {"charges": "-1/-3", "above_valence_band_eV": 3.81, "below_conduction_band_eV": 1.49}, {"charges": "-3/-4", "above_valence_band_eV": 4.62, "below_conduction_band_eV": 0.68}, {"charges": "-4/-5", "above_valence_band_eV": 4.76, "below_conduction_band_eV": 0.54}], "formation_energy_with_fermi_level_at_valence_band_top_eV": {"+5": -11.85, "+3": -6.56, "+1": 1.76, "0": 5.58, "-1": 8.5, "-3": 16.12, "-4": 20.74, "-5": 25.5}, "formation_energy_with_fermi_level_in_mid_gap_eV": 1.38, "growth_for_these_energies": {"favours_the_defect": "most", "chemical_potentials_from_elements_at_0_K_eV": {"P": 0.0}, "in_equilibrium_with": ["elemental P"]}, "unpaired_electrons": {"+5": 0, "+3": 0, "-1": 0, "-3": 0, "-4": 1, "-5": 0}}, "bader_charges": {"method": "Bader's partition of r²SCAN's density in our DFT code, on VASP's structures and spins, in units of e. They are usually much smaller than formal charges.", "by_the_cell's_charge": {"+5": {"guest": 3.86, "nearest_neighbours": [{"element": "O", "count": 4, "mean_charge": -1.55, "in_the_perfect_crystal": -1.37}]}, "+3": {"guest": 2.5, "nearest_neighbours": [{"element": "O", "count": 3, "mean_charge": -1.53, "in_the_perfect_crystal": -1.36}]}, "−1": {"guest": -0.29, "nearest_neighbours": [{"element": "O", "count": 2, "mean_charge": -1.34, "in_the_perfect_crystal": -1.36}]}, "−3": {"guest": -1.44, "nearest_neighbours": [{"element": "Hf", "count": 2, "mean_charge": 2.58, "in_the_perfect_crystal": 2.75}, {"element": "Zr", "count": 4, "mean_charge": 2.59, "in_the_perfect_crystal": 2.72}, {"element": "O", "count": 6, "mean_charge": -1.36, "in_the_perfect_crystal": -1.37}]}, "−4": {"guest": -1.53, "nearest_neighbours": [{"element": "Hf", "count": 2, "mean_charge": 2.56, "in_the_perfect_crystal": 2.75}, {"element": "Zr", "count": 4, "mean_charge": 2.48, "in_the_perfect_crystal": 2.72}, {"element": "O", "count": 6, "mean_charge": -1.36, "in_the_perfect_crystal": -1.37}]}, "−5": {"guest": -1.62, "nearest_neighbours": [{"element": "Hf", "count": 2, "mean_charge": 2.52, "in_the_perfect_crystal": 2.75}, {"element": "Zr", "count": 4, "mean_charge": 2.38, "in_the_perfect_crystal": 2.72}, {"element": "O", "count": 6, "mean_charge": -1.37, "in_the_perfect_crystal": -1.37}]}}}, "second_code": {"method": "Our DFT code repeated the stable states in r²SCAN as single points on VASP's structures and spins, with its own PAW files and its own energies of the elements. It then searched each for a lower electronic state, with the spin free and the atoms held. The structures, the band edges, any change in a larger supercell and any hydrogen-like estimate are taken from the first calculation, so those aren't checked.", "levels_above_valence_band": {"(+5/+3)": {"VASP_eV": 2.64, "dft_eV": 2.73, "difference_as_percent_of_the_gap": 1.7}, "(+3/−1)": {"VASP_eV": 3.77, "dft_eV": 3.78, "difference_as_percent_of_the_gap": 0.2}, "(−1/−3)": {"VASP_eV": 3.81, "dft_eV": 3.79, "difference_as_percent_of_the_gap": -0.4}, "(−3/−4)": {"VASP_eV": 4.62, "dft_eV": 4.65, "difference_as_percent_of_the_gap": 0.6}, "(−4/−5)": {"VASP_eV": 4.76, "dft_eV": 4.77, "difference_as_percent_of_the_gap": 0.2}}, "formation_energy_from_the_elements_in_mid_gap": {"VASP_eV": 1.43, "dft_eV": 1.39, "difference_as_percent": -2.9}, "search_by_charge": {"+5": "It found no state more than 0.05 eV lower.", "+3": "It found no state more than 0.05 eV lower.", "−1": "It found no state more than 0.05 eV lower.", "−3": "It found no state more than 0.05 eV lower.", "−4": "It found no state more than 0.05 eV lower.", "−5": "It found no state more than 0.05 eV lower."}}, "g0w0": {"method": "Our DFT code ran G₀W₀ from r²SCAN, without spin–orbit coupling, on the host's own cell, with a k-mesh of 5×3×3, and on the defect's closed shells, with the supercell's 72 sites and one k-point. A closed shell's quasiparticle gives the level with the atoms held, and our own code corrects that for the cell's size, taking its charge as a point. VASP's energy of the relaxation that follows is added where an electron leaves, and subtracted where one arrives. A level that takes several electrons at once is the mean of its steps. These levels weren't converged in the cell's size or checked against measurements, and a d or f level can depend strongly on the functional from which G₀W₀ starts.", "host's_gap_eV": 5.73, "levels": {"(+3/−1)": {"r²SCAN's_level_as_percent_of_HSE06's_gap": 71, "no_value_in_G₀W₀": "Some of the charge went to a band."}, "(−1/−3)": {"r²SCAN's_level_as_percent_of_HSE06's_gap": 72, "no_value_in_G₀W₀": "Some of the charge went to a band."}, "(−3/−4)": {"r²SCAN's_level_as_percent_of_HSE06's_gap": 87, "G₀W₀'s_level_above_its_valence_band_eV": 4.9, "as_percent_of_its_gap": 86, "steps": [{"from_charge": -3, "to_charge": -4, "G₀W₀'s_level_with_the_atoms_held_eV": 5.37, "r²SCAN's_relaxation_energy_eV": 0.6, "change_in_a_larger_supercell_eV": 0.14}]}, "(−4/−5)": {"r²SCAN's_level_as_percent_of_HSE06's_gap": 90, "G₀W₀'s_level_above_its_valence_band_eV": 4.99, "as_percent_of_its_gap": 87, "steps": [{"from_charge": -5, "to_charge": -4, "G₀W₀'s_level_with_the_atoms_held_eV": 4.33, "r²SCAN's_relaxation_energy_eV": 0.62, "change_in_a_larger_supercell_eV": 0.04}]}}}}, "HSE06": {"method": {"name": "HSE06 supercell at one k-point, with the atoms relaxed from where r²SCAN left them after a search in PBEsol, and corrected for its size, with r²SCAN's changes of energy in a larger supercell of 144 atoms", "program": "Our DFT code, after the semilocal runs in VASP 6.6.1, with our own scripts for the search, the relaxations and the size correction", "known_error": "As it's run here, against 9 measured levels of interstitials (all in Si or Ge), this method was 0.13 eV off on average, or 12% of the gap (28% at worst), where guessing mid-gap is 26% off. Any that it didn't find in the gap (2) count as at its edge. That missed our pass mark, since it lacked over a fifth of the levels. It gave no value for 1 more. The tests of the method as it's run here weren't blind: the calculation, and our rules for which values count, were refined after results on those cases had been seen, though nothing was fitted to them."}, "values": {"host_band_gap_eV": 5.36, "stable_charges": [5, 3, -1, -3, -4, -5], "further_charges_may_be_stable": true, "transition_levels": [{"charges": "+5/+3", "above_valence_band_eV": 2.8, "below_conduction_band_eV": 2.56}, {"charges": "+3/-1", "above_valence_band_eV": 3.88, "below_conduction_band_eV": 1.48}, {"charges": "-1/-3", "above_valence_band_eV": 4.02, "below_conduction_band_eV": 1.34}, {"charges": "-3/-4", "above_valence_band_eV": 4.8, "below_conduction_band_eV": 0.56}, {"charges": "-4/-5", "above_valence_band_eV": 4.88, "below_conduction_band_eV": 0.47}], "capture_of_a_carrier": {"charge_before": -4, "captures": "hole", "zero_phonon_line_eV": 4.8, "relaxation_energy_eV": 0.65, "mean_phonon_energy_meV": 64, "huang_rhys_factor": 10.2, "classical_barrier_to_nonradiative_capture_eV": 6.66, "emission_peak_if_radiative_eV": 4.15, "emission_width_at_300_K_eV": 0.52}}}, "DD-RSH-CAM": {"method": {"name": "DD-RSH-CAM supercell at one k-point, with the atoms relaxed from where r²SCAN left them after a search in PBEsol, and corrected for its size, with r²SCAN's changes of energy in a larger supercell of 144 atoms", "program": "Our DFT code, after the semilocal runs in VASP 6.6.1, with our own scripts for the search, the relaxations and the size correction", "known_error": "As it's run here, against 9 measured levels of interstitials (all in Si or Ge), this method was 0.23 eV off on average, or 20% of the gap (54% at worst), and mostly too high, where guessing mid-gap is 26% off. Any that it didn't find in the gap (2) count as at its edge. That missed our pass mark, since it lacked over a fifth of the levels. It gave no value for 1 more. The tests of the method as it's run here weren't blind: the calculation, and our rules for which values count, were refined after results on those cases had been seen, though nothing was fitted to them."}, "values": {"host_band_gap_eV": 6.52, "stable_charges": [5, 3, -1, -3, -4, -5], "further_charges_may_be_stable": true, "transition_levels": [{"charges": "+5/+3", "above_valence_band_eV": 3.67, "below_conduction_band_eV": 2.85}, {"charges": "+3/-1", "above_valence_band_eV": 4.73, "below_conduction_band_eV": 1.79}, {"charges": "-1/-3", "above_valence_band_eV": 4.91, "below_conduction_band_eV": 1.61}, {"charges": "-3/-4", "above_valence_band_eV": 5.65, "below_conduction_band_eV": 0.87}, {"charges": "-4/-5", "above_valence_band_eV": 5.68, "below_conduction_band_eV": 0.84}], "capture_of_a_carrier": {"charge_before": -4, "captures": "hole", "zero_phonon_line_eV": 5.65, "relaxation_energy_eV": 0.66, "mean_phonon_energy_meV": 65, "huang_rhys_factor": 10.1, "classical_barrier_to_nonradiative_capture_eV": 9.49, "emission_peak_if_radiative_eV": 4.99, "emission_width_at_300_K_eV": 0.53}}}}, "formation_energy_from_the_elements_in_mid_gap": {"about": "The guest comes from its element at 0 K, and any atom that it replaces returns to its own, so no compound limits their chemical potentials. The Fermi level is in the middle of HSE06's gap, and each method has its own lowest charge there. The elements have r²SCAN's structures and magnetic orders in each method, but for weak moments and moves worth under 0.05 eV, and any change that r²SCAN found in a larger supercell is added in each. Unless it's noted otherwise, the r²SCAN and rev-vdW-DF2 values are VASP's, shifted by our DFT code's difference from it on single points in r²SCAN. The HSE06 value comes from the same code and supercells as its levels, with no dispersion forces. The rev-vdW-DF2 value comes from single points in VASP on r²SCAN's structures and spins, at each charge within 0.5 eV of the lowest in r²SCAN. HSE06's and rev-vdW-DF2's formation energies haven't been checked against measurements. The charge in mid-gap is +3 in r²SCAN, +5 in HSE06, +3 in rev-vdW-DF2.", "r²SCAN": {"program": "VASP, shifted towards our DFT code", "charge": 3, "energy_eV": 1.39}, "HSE06": {"program": "our DFT code", "charge": 5, "energy_eV": 0.99, "by_charge_with_fermi_level_at_valence_band_top_eV": {"+5": -12.4, "+3": -6.8, "−1": 8.72, "−3": 16.76, "−4": 21.56, "−5": 26.44}}, "rev-vdW-DF2": {"program": "VASP, shifted towards our DFT code", "charge": 3, "energy_eV": 1.6}, "agreement": {"on_the_sign": "they agree", "spread_eV": 0.61, "spread_as_percent_of_the_mean_size": 46}}, "explaining_quantities": {"about": "These are for the first supercell, and the charges that came out stable, except those whose energy is only an estimate. Each functional relaxes from the last one's structure, and stops once it's predicted to gain under 8 meV more (16 in r²SCAN, after its first step), so distances may be a few hundredths of an Å off its own minimum, or still the last one's. One k-point can split bonds that should be equal, by as much as 6% for a soft centre in a narrow gap, and so a splitting of that size doesn't show a real distortion. A guest's move off its site may be false too. Orbitals are Kohn–Sham ones at the supercell's one k-point, which misses the band edges, and count from that functional's own valence-band top with no correction for the cell's charge, so they aren't transition levels. The nearest atoms needn't all be bonded.", "host_band_edges_on_r²SCAN's_structure_with_the_mean_potentials_aligned": {"r²SCAN": {"valence_band_top_eV": 0.0, "conduction_band_bottom_eV": 4.17}, "HSE06": {"valence_band_top_eV": -0.7, "conduction_band_bottom_eV": 4.59}}, "host_static_permittivity_in_r²SCAN_principal_values": [27.3, 30.3, 32.2], "r²SCAN": {"moments_and_shares": "within VASP's atomic spheres", "by_charge": {"+5": {"nearest_atoms_Å": {"O": [1.56, 1.55, 1.55, 1.56]}, "largest_move_of_a_host_atom_Å": 0.42, "the_cell's_moment_μB": 0, "highest_filled_orbital": {"eV": -0.28, "percent_on_the_guest": 0}, "lowest_empty_orbital": {"eV": 4.3, "percent_on_the_guest": 0}}, "+3": {"nearest_atoms_Å": {"O": [1.58, 1.59, 1.6], "Zr": [2.55]}, "largest_move_of_a_host_atom_Å": 1.85, "the_cell's_moment_μB": 0, "highest_filled_orbital": {"eV": 0.77, "percent_on_the_guest": 25}, "lowest_empty_orbital": {"eV": 4.37, "percent_on_the_guest": 0}}, "-1": {"nearest_atoms_Å": {"O": [1.86, 2.16], "Hf": [2.4], "Zr": [2.54]}, "largest_move_of_a_host_atom_Å": 0.67, "the_cell's_moment_μB": 0, "highest_filled_orbital": {"eV": 1.56, "percent_on_the_guest": 34}, "lowest_empty_orbital": {"eV": 4.32, "percent_on_the_guest": 0}}, "-3": {"nearest_atoms_Å": {"Hf": [2.51, 2.51], "O": [2.73, 2.73, 2.78, 2.79, 2.79, 2.79], "Zr": [2.8, 2.81, 2.81, 2.83]}, "largest_move_of_a_host_atom_Å": 0.98, "the_cell's_moment_μB": 0, "highest_filled_orbital": {"eV": 1.35, "percent_on_the_guest": 34}, "lowest_empty_orbital": {"eV": 3.64, "percent_on_the_guest": 0}}, "-4": {"nearest_atoms_Å": {"Hf": [2.49, 2.5], "O": [2.72, 2.73, 2.78, 2.79, 2.79, 2.79], "Zr": [2.75, 2.76, 2.76, 2.76]}, "largest_move_of_a_host_atom_Å": 0.97, "the_cell's_moment_μB": 1, "moment_on_the_guest_μB": -0.03, "highest_filled_orbital": {"eV": 3.12, "percent_on_the_guest": 0}, "lowest_empty_orbital": {"eV": 3.71, "percent_on_the_guest": 0}}, "-5": {"nearest_atoms_Å": {"Hf": [2.46, 2.47], "Zr": [2.71, 2.71, 2.71, 2.71], "O": [2.71, 2.71, 2.8, 2.8, 2.8, 2.81]}, "largest_move_of_a_host_atom_Å": 0.96, "the_cell's_moment_μB": 0, "highest_filled_orbital": {"eV": 3.29, "percent_on_the_guest": 0}, "lowest_empty_orbital": {"eV": 4.19, "percent_on_the_guest": 1}}}}, "HSE06": {"moments_and_shares": "Hirshfeld's and Voronoi's, in our DFT code", "by_charge": {"+5": {"nearest_atoms_Å": {"O": [1.55, 1.55, 1.55, 1.55]}, "largest_move_of_a_host_atom_Å": 0.41, "the_cell's_moment_μB": 0, "highest_filled_orbital": {"eV": -0.29, "percent_on_the_guest": 0}, "lowest_empty_orbital": {"eV": 5.49, "percent_on_the_guest": 0}}, "+3": {"nearest_atoms_Å": {"O": [1.59, 1.6, 1.6], "Zr": [2.55]}, "largest_move_of_a_host_atom_Å": 1.86, "the_cell's_moment_μB": 0, "highest_filled_orbital": {"eV": 1.0, "percent_on_the_guest": 33}, "lowest_empty_orbital": {"eV": 5.54, "percent_on_the_guest": 0}}, "-1": {"nearest_atoms_Å": {"O": [1.84, 2.15], "Hf": [2.42], "Zr": [2.54]}, "largest_move_of_a_host_atom_Å": 0.64, "the_cell's_moment_μB": 0, "highest_filled_orbital": {"eV": 1.96, "percent_on_the_guest": 44}, "lowest_empty_orbital": {"eV": 5.49, "percent_on_the_guest": 1}}, "-3": {"nearest_atoms_Å": {"Hf": [2.51, 2.52], "O": [2.72, 2.72, 2.78, 2.78, 2.78, 2.79], "Zr": [2.81, 2.81, 2.82, 2.83]}, "largest_move_of_a_host_atom_Å": 0.97, "the_cell's_moment_μB": 0, "highest_filled_orbital": {"eV": 1.79, "percent_on_the_guest": 46}, "lowest_empty_orbital": {"eV": 4.8, "percent_on_the_guest": 7}}, "-4": {"nearest_atoms_Å": {"Hf": [2.5, 2.5], "O": [2.71, 2.71, 2.78, 2.78, 2.78, 2.78], "Zr": [2.75, 2.75, 2.76, 2.76]}, "largest_move_of_a_host_atom_Å": 0.96, "the_cell's_moment_μB": 1, "moment_on_the_guest_μB": 0.05, "highest_filled_orbital": {"eV": 3.84, "percent_on_the_guest": 8}, "lowest_empty_orbital": {"eV": 4.82, "percent_on_the_guest": 8}}, "-5": {"nearest_atoms_Å": {"Hf": [2.46, 2.47], "O": [2.7, 2.7, 2.79, 2.79, 2.8, 2.79], "Zr": [2.7, 2.7, 2.71, 2.71]}, "largest_move_of_a_host_atom_Å": 0.94, "the_cell's_moment_μB": 0, "highest_filled_orbital": {"eV": 3.94, "percent_on_the_guest": 9}, "lowest_empty_orbital": {"eV": 5.25, "percent_on_the_guest": 7}}}}, "DD-RSH-CAM": {"moments_and_shares": "Hirshfeld's and Voronoi's, in our DFT code", "by_charge": {"+5": {"nearest_atoms_Å": {"O": [1.53, 1.53, 1.53, 1.53]}, "largest_move_of_a_host_atom_Å": 0.43, "the_cell's_moment_μB": 0, "highest_filled_orbital": {"eV": -0.29, "percent_on_the_guest": 0}, "lowest_empty_orbital": {"eV": 6.65, "percent_on_the_guest": 0}}, "+3": {"nearest_atoms_Å": {"O": [1.58, 1.58, 1.58], "Zr": [2.56]}, "largest_move_of_a_host_atom_Å": 1.84, "the_cell's_moment_μB": 0, "highest_filled_orbital": {"eV": 1.23, "percent_on_the_guest": 36}, "lowest_empty_orbital": {"eV": 6.7, "percent_on_the_guest": 0}}, "-1": {"nearest_atoms_Å": {"O": [1.81, 2.17], "Hf": [2.43], "Zr": [2.53]}, "largest_move_of_a_host_atom_Å": 0.63, "the_cell's_moment_μB": 0, "highest_filled_orbital": {"eV": 2.35, "percent_on_the_guest": 45}, "lowest_empty_orbital": {"eV": 6.66, "percent_on_the_guest": 1}}, "-3": {"nearest_atoms_Å": {"Hf": [2.52, 2.52], "O": [2.72, 2.72, 2.77, 2.78, 2.78, 2.78], "Zr": [2.82, 2.83, 2.84, 2.85]}, "largest_move_of_a_host_atom_Å": 0.97, "the_cell's_moment_μB": 0, "highest_filled_orbital": {"eV": 2.24, "percent_on_the_guest": 48}, "lowest_empty_orbital": {"eV": 5.99, "percent_on_the_guest": 8}}, "-4": {"nearest_atoms_Å": {"Hf": [2.51, 2.51], "O": [2.7, 2.71, 2.77, 2.77, 2.77, 2.78], "Zr": [2.76, 2.77, 2.77, 2.77]}, "largest_move_of_a_host_atom_Å": 0.95, "the_cell's_moment_μB": 1, "moment_on_the_guest_μB": 0.05, "highest_filled_orbital": {"eV": 4.38, "percent_on_the_guest": 9}, "lowest_empty_orbital": {"eV": 6.0, "percent_on_the_guest": 8}}, "-5": {"nearest_atoms_Å": {"Hf": [2.47, 2.48], "O": [2.69, 2.7, 2.78, 2.78, 2.78, 2.79], "Zr": [2.71, 2.72, 2.72, 2.72]}, "largest_move_of_a_host_atom_Å": 0.94, "the_cell's_moment_μB": 0, "highest_filled_orbital": {"eV": 4.43, "percent_on_the_guest": 9}, "lowest_empty_orbital": {"eV": 6.36, "percent_on_the_guest": 7}}}}}, "structure": {"host": {"relaxed_in": "r²SCAN", "relaxed_by": "our DFT code", "cell": {"a": 6.855, "b": 6.871, "c": 3.238}, "sites": [["Hf", "2a", 0, 0, 0], ["Zr", "2c", 0.5, 0, 0.5], ["O", "4g", 0.3043, 0, 0], ["O", "4j", 0, 0.1935, 0.5]], "starting_structure": "a calculated one from the Materials Project"}, "defect_in_r²SCAN": {"supercell_vectors_Å": [[6.855, -6.871, 0.0], [-6.855, -6.871, 0.0], [0.0, 0.0, -9.715]], "the_16_nearest_atoms_from_the_guest_by_charge_Å": {"+5": [["O", 0.28, -1.34, 0.75], ["O", -0.28, 1.34, 0.75], ["O", 1.34, 0.29, -0.73], ["O", -1.35, -0.29, -0.73], ["Hf", 1.93, 1.99, 0.98], ["Hf", -1.93, -1.99, 0.98], ["O", 0.44, -1.78, -2.3], ["O", -0.44, 1.78, -2.3], ["Zr", 2.03, -1.96, -0.92], ["Zr", -2.04, 1.96, -0.92], ["O", 1.76, 0.46, 2.38], ["O", -1.76, -0.46, 2.38], ["Hf", -1.66, -1.86, -2.47], ["Hf", 1.66, 1.86, -2.47], ["O", 1.68, 3.02, -0.75], ["O", -1.68, -3.02, -0.76]], "+3": [["O", 0.29, -1.56, 0.0], ["O", -0.82, 0.23, -1.35], ["O", -0.81, 0.24, 1.36], ["Zr", 1.89, 1.72, 0.0], ["O", 2.06, 0.65, -1.75], ["O", 2.06, 0.65, 1.76], ["O", 0.25, 2.82, 0.0], ["O", -3.02, -0.88, 0.0], ["Zr", 0.6, 0.54, 3.23], ["Zr", 0.61, 0.54, -3.24], ["O", -2.87, 1.78, 0.0], ["Hf", -2.95, 0.46, -1.63], ["Hf", -2.95, 0.46, 1.63], ["Hf", 0.51, -2.98, -1.69], ["Hf", 0.51, -2.98, 1.69], ["O", 0.53, -1.58, -3.21]], "-1": [["O", 0.33, 1.83, -0.01], ["O", -0.48, -2.1, -0.01], ["Hf", -2.01, 1.31, -0.01], ["Zr", 1.59, 1.13, 1.62], ["Zr", 1.58, 1.13, -1.63], ["Hf", 1.68, -2.14, -0.01], ["O", -2.2, -0.16, 1.71], ["O", -2.19, -0.15, -1.72], ["O", 1.99, -1.01, 1.75], ["O", 1.99, -1.01, -1.77], ["O", 2.94, 1.15, -0.01], ["Zr", -1.94, -2.21, 1.64], ["Zr", -1.94, -2.21, -1.66], ["O", 0.19, 1.12, 3.2], ["O", 0.19, 1.12, -3.22], ["O", -1.89, 2.51, 1.64]], "-3": [["Hf", -1.67, -1.87, 0.01], ["Hf", 1.7, 1.84, 0.01], ["O", 0.57, -2.67, 0.02], ["O", -0.6, 2.66, 0.01], ["O", -2.13, -0.48, -1.71], ["O", -2.13, -0.48, 1.74], ["O", 2.15, 0.46, -1.72], ["O", 2.14, 0.46, 1.74], ["Zr", -1.69, 1.61, -1.56], ["Zr", 1.69, -1.62, -1.56], ["Zr", -1.69, 1.61, 1.58], ["Zr", 1.69, -1.63, 1.58], ["O", -0.31, 1.62, -3.17], ["O", 0.31, -1.64, -3.16], ["O", -3.11, 1.77, 0.01], ["O", 3.1, -1.8, 0.01]], "-4": [["Hf", 1.68, 1.85, 0.0], ["Hf", -1.67, -1.86, 0.0], ["O", -0.54, 2.67, 0.0], ["O", 0.52, -2.67, 0.0], ["Zr", -1.66, 1.58, -1.53], ["Zr", -1.66, 1.58, 1.53], ["Zr", 1.66, -1.59, 1.53], ["Zr", 1.66, -1.59, -1.52], ["O", -2.12, -0.5, -1.73], ["O", 2.12, 0.48, 1.74], ["O", -2.13, -0.49, 1.74], ["O", 2.13, 0.48, -1.73], ["O", -0.31, 1.62, -3.2], ["O", -0.31, 1.62, 3.2], ["O", 0.31, -1.63, -3.2], ["O", 0.31, -1.63, 3.2]], "-5": [["Hf", 1.64, -1.83, 0.0], ["Hf", -1.65, 1.84, -0.01], ["Zr", -1.64, -1.55, -1.5], ["Zr", 1.64, 1.56, 1.5], ["O", -0.49, -2.67, 0.0], ["Zr", -1.64, -1.56, 1.5], ["Zr", 1.64, 1.56, -1.5], ["O", 0.49, 2.67, -0.01], ["O", 2.12, -0.5, 1.75], ["O", 2.12, -0.49, -1.75], ["O", -2.12, 0.5, -1.76], ["O", -2.14, 0.5, 1.75], ["O", -0.31, -1.62, 3.22], ["O", 0.3, 1.63, 3.23], ["O", 0.3, 1.63, -3.23], ["O", -0.31, -1.62, -3.23]]}}}, "notes": {"on all the methods": ["Charges from +5 to −5 were calculated, in a supercell of 72 atoms whose images lie 9.7 Å apart. There, at one mean-value k-point, away from Γ, VASP relaxed 151 defect structures with PBEsol, and then, with r²SCAN, the best at each charge that the defect held. A relaxation stops, often at its first step in the second functional, once it is predicted to gain under 4 meV more in the first or 8 meV in the second (16 after its first step), and that gain is counted. One that runs out of steps may have up to 50 meV left. The size correction (after Kumagai and Oba) uses a static permittivity of 27 to 32 by axis. Of the structures in PBEsol, 72 began from random places, at charges of +5, +3, −1, −3, −4 and −5. Where PBEsol left other forms near the best there, the lowest few were relaxed in r²SCAN too. Last, 18 in PBEsol began from the best structure of a nearby charge. That stage found no clearly lower state that is counted. Since the first supercell's size can decide between close structures, one more of them, at a charge of −1, was relaxed in r²SCAN in a larger one too. No clearly lower state came of that.", "Only its likeliest places and some random ones were calculated, so a lower one may have been missed.", "A guest that takes a host atom's site, and leaves that atom between the others, can count as this defect too, but the search often misses such forms. The values aren't compared with those of the two as separate defects, which may cost less.", "Only the nearest neighbours are listed, so longer bonds may be left out.", "Every value leaves out spin–orbit coupling, which in r²SCAN hardly changes the host's gap.", "The host was relaxed with its symmetry kept. On a coarser k-mesh that both codes took, VASP's gap with the supercell's PAW files differs from our DFT code's in HSE06 by −0.014 eV (−0.3%), and in DD-RSH-CAM by −0.007 eV (−0.1%).", "DD-RSH-CAM's share of exact exchange comes from the electronic permittivity in r²SCAN, and wasn't made self-consistent. Fitted to the screening in the random-phase approximation on r²SCAN's bands, its inverse range is 1.44 Å⁻¹.", "The search can still miss a lower structure. In 91 settled defects of a random sample, twelve further random starting structures at each charge that they held lowered the least energy at some Fermi level by over 0.1 eV in 11, in r²SCAN's first supercell. The median of those falls was 0.4 eV (17% of the gap), and the largest 1.9 eV. Counting unstable charges too, 27 of 424 states fell by over 0.1 eV. This record's values include no such further random structures.", "To scale any error here, 0.1 eV is 1.9% of this crystal's gap in HSE06. The tests and other runs of ours that the methods' notes cite mostly used earlier builds of the programs."], "on r²SCAN": ["Aligned by the mean electrostatic potential, HSE06's valence-band top lies 0.70 eV below r²SCAN's, and its conduction-band bottom 0.42 eV above r²SCAN's, whose gap is 4.17 eV with the supercell's settings. Unless it is said below, a deep level stays put while those edges move, so its depth changes by that edge's shift.", "With r²SCAN, VASP also relaxed the states that are stable or nearly so in a larger supercell, of 144 atoms whose images lie 13.7 Å apart, and corrected them likewise. That changed their energies by +0.08 eV at +5, −0.06 eV at +4, +0.23 eV at +3, +0.16 eV at +2, +0.10 eV at +1, 0.00 eV at 0, +0.05 eV at −1, −0.01 eV at −2, +0.04 eV at −3, +0.18 eV at −4 and +0.23 eV at −5. The results include those changes, while the structures and the relaxation that follows a capture are the first cell's. Any other charge takes the change of the nearest one that was repeated. Counting from the valence-band top, the first cell alone gave (+5/+3) at 2.57 eV; (+3/−1) at 3.81 eV; (−1/−3) at 3.81 eV; (−3/−4) at 4.48 eV; (−4/−5) at 4.72 eV. A still larger cell might move (−3/−4) and the formation energy by up to as much again, either way.", "The level (+5/+3) takes more than one electron at once (negative U), and there the charge +4 lies 1.32 eV higher. The level (+3/−1) takes more than one electron at once (negative U), and there the charge +2 lies 0.67 eV higher with its electron self-trapped (and its self-interaction taken out), +1 lies 0.79 eV higher and 0 lies 0.84 eV higher. The level (−1/−3) takes more than one electron at once (negative U), and there the charge −2 lies 1.11 eV higher.", "At a charge of −3, it has 2 Hf at 2.51 Å, 6 O at 2.73 to 2.79 Å and 4 Zr at 2.81 Å, and 2 O atoms have moved 1.0 Å away from it. At a charge of −4, with one unpaired electron and 74% of the atoms' spin on four Zr, it has 2 Hf at 2.50 Å, 6 O at 2.72 to 2.79 Å and 4 Zr at 2.76 Å, and 2 O atoms have moved 1.0 Å away from it. At a charge of −1, it has 2 O at 1.86 to 2.16 Å. At a charge of −5, it has 2 Hf at 2.47 Å, 4 Zr at 2.71 Å and 6 O at 2.71 to 2.81 Å, and 2 O atoms have moved 1.0 Å away from it. At a charge of +3, it has 3 O at 1.59 Å, and one Zr atom has moved 1.9 Å away from it.", "At a charge of +1 it or the atoms near it can rearrange, but the best such structure that was found misses being stable by 0.79 eV where it comes nearest: it has 2 O at 1.69 Å, and one Hf atom has moved 1.6 Å away from it.", "Of that relaxation, 0.32 eV is the correction for the cell's size, mostly for the ions' polarisation beyond it. The motion and its forces are only those within the cell. By the forces that set off that motion, the phonons' mean energy is 64 meV, and so the Huang–Rhys factor is 11. That makes the band 0.49 eV wide at half its height in the cold, and 0.53 eV at 300 K. The two states' parabolas cross 5.7 eV up, which is the classical barrier to capture without light. Any error in HSE06's gap passes into these energies. Stiff modes rule the phonons' mean energy, so the Huang–Rhys factor is a lower bound. The hole is taken from its band's edge, though by this method it first traps itself in this crystal, by 0.34 eV, which would lower the zero-phonon line by as much. In our tests of an earlier version of this method in GaN, emission peaks were 0.15 to 0.9 eV too low, or 4 to 26% of its gap.", "At a charge of +5 the correction for the cell's size is 2.6 eV. It takes the charge as a point, and hasn't been tested here at so high a charge, so what rests on that state is less sure than usual. The search stops at a charge of −5, though the defect may have room for more electrons. So a level may be missing, and the formation energy too high where the Fermi level is high.", "With the Fermi level at the valence-band top, the formation energy is −7.89 eV at a charge of +4, −2.13 eV at +2 and 13.42 eV at −2. By these runs those charges are never stable.", "With the Fermi level less than 2.37 eV above the valence-band top, or less than 0.20 eV below the conduction-band bottom, its energy is below zero, so it would form until it had pushed the Fermi level back.", "The size correction reaches 2.6 eV in the first supercell, so the energy at a charge of +5 is less sure. The charge −4 is stable by only 0.07 eV, which is within this method's error, so it may not be stable at all. Its structure at a charge of +5 isn't described here, and may differ by bonds that are broken or made. HSE06 often makes so wide a gap too narrow, by a few tenths of an eV or, in the widest, by over 2 eV, so levels may lie further from one edge or both than is given, and one just inside the true gap may be missed. The edges' error also passes into the formation energies of charged states, and of those with a shallow or localised carrier.", "The chemical potentials rest on energies at 0 K in r²SCAN, by our DFT code, of the elements, the host and any competing phases, each relaxed within its symmetry and searched for lower magnetic states in small cells. Those phases were picked from lists of known and predicted crystals by earlier calculations and learned potentials' estimates, so one may have been missed. Unmeasured cells that seem to be only the host with a little of the guest weren't counted.", "Between the charges −3 and −4 this P's Bader charge changes by only 0.09 e, so the carriers that make that difference probably lie mostly on the host's atoms.", "Between the charges −4 and −5 this P's Bader charge changes by only 0.09 e, so the carriers that make that difference probably lie mostly on the host's atoms."], "on HSE06": ["Our DFT code then relaxed the perfect cell and 13 of the defect's structures in HSE06, on the same lattice. The perfect cell's atoms moved by up to 0.01 Å, which gained 0.09 eV, and the defect's structures were given the same moves beforehand. The valence-band top and the gap of 5.36 eV are HSE06's by our DFT code for the crystal's own cell, whose atoms were relaxed likewise, but on a k-mesh and with its symmetry kept. That widened the gap by 0.06 eV.", "At each structure's end our DFT code searched for a lower electronic state, with the net spin free. The atoms were held in that search, so it can miss a state that is lower only once they have moved. For the states that count it found none more than 0.03 eV lower.", "With r²SCAN, VASP also relaxed the states that are stable or nearly so in a larger supercell, of 144 atoms whose images lie 13.7 Å apart, and corrected them likewise. That changed their energies by +0.08 eV at +5, −0.06 eV at +4, +0.23 eV at +3, +0.16 eV at +2, +0.10 eV at +1, 0.00 eV at 0, +0.05 eV at −1, −0.01 eV at −2, +0.04 eV at −3, +0.18 eV at −4 and +0.23 eV at −5. HSE06 wasn't run in that cell, and its energies at those charges are given the same changes. A still larger cell might move a level by up to as much again, either way. Any other charge takes the change of the nearest one that was repeated.", "As the Fermi level rises through the gap, the defect's charge goes from +5 to +3, then −1, then −3, then −4, then −5. (+5/+3) lies 2.80 eV above the valence-band top and 2.56 eV below the conduction-band bottom. It takes more than one electron at once (negative U), and there the charge +4 lies 1.43 eV higher. (+3/−1) lies 3.88 eV above the valence-band top and 1.48 eV below the conduction-band bottom. It takes more than one electron at once (negative U), and there the charge +2 lies 0.88 eV higher, +1 lies 0.76 eV higher and 0 lies 0.91 eV higher. (−1/−3) lies 4.02 eV above the valence-band top and 1.34 eV below the conduction-band bottom. It takes more than one electron at once (negative U), and there the charge −2 lies 1.08 eV higher. (−3/−4) lies 4.80 eV above the valence-band top and 0.56 eV below the conduction-band bottom. (−4/−5) lies 4.88 eV above the valence-band top and 0.47 eV below the conduction-band bottom.", "At a charge of −3, it has 2 Hf at 2.51 Å, 6 O at 2.72 to 2.79 Å and 4 Zr at 2.82 Å, and 2 O atoms have moved 0.9 to 1.0 Å away from it. At a charge of −4, with one unpaired electron and 65% of the atoms' spin on four Zr, it has 2 Hf at 2.50 Å, 6 O at 2.71 to 2.78 Å and 4 Zr at 2.76 Å, and 2 O atoms have moved 0.9 to 1.0 Å away from it. At a charge of −1, it has 2 O at 1.84 to 2.15 Å. At a charge of −5, it has 2 Hf at 2.47 Å, 4 Zr at 2.70 Å and 6 O at 2.70 to 2.80 Å, and 2 O atoms have moved 0.9 Å away from it. At a charge of +3, it has 3 O at 1.59 Å, and one Zr atom has moved 1.9 Å away from it.", "At a charge of +1 it can rearrange, but the best such structure that was found misses being stable by 0.76 eV where it comes nearest: it has 2 O at 1.67 Å, and one Hf atom has moved 1.6 Å away from it.", "The defect's own relaxation in HSE06 gained 0.02 eV at +5, 0.03 eV at +4, 0.02 eV at +3, 0.03 eV at +2, 0.03 eV at +1, 0.01 eV at 0, 0.02 eV at −1, 0.05 eV at −2, 0.01 eV at −3, 0.01 eV at −4 and 0.02 eV at −5.", "At a charge of −4 the defect can capture a hole from the valence-band top, which frees 4.80 eV. The atoms then move, by 1.7 amu^½ Å in mass-weighted distance, and give 0.65 eV to phonons, so the emission peaks at 4.15 eV. Of that relaxation, 0.31 eV is the correction for the cell's size, mostly for the ions' polarisation beyond it. The motion and its forces are only those within the cell. By the forces that set off that motion, the phonons' mean energy is 64 meV, and so the Huang–Rhys factor is 10. That makes the band 0.48 eV wide at half its height in the cold, and 0.52 eV at 300 K. The two states' parabolas cross 6.7 eV up, which is the classical barrier to capture without light. Any error in HSE06's gap passes into these energies. Stiff modes rule the phonons' mean energy, so the Huang–Rhys factor is a lower bound. This hybrid's light, as it's calculated here, wasn't checked against measurement.", "At a charge of +5 the correction for the cell's size is 1.5 eV. It takes the charge as a point, and hasn't been tested here at so high a charge, so what rests on that state is less sure than usual. The search stops at a charge of −5, though the defect may have room for more electrons. So a level may be missing where the Fermi level is high.", "The charge −4 is stable by only 0.04 eV, which is within this method's error, so it may not be stable at all. HSE06 often makes so wide a gap too narrow, by a few tenths of an eV or, in the widest, by over 2 eV, so levels may lie further from one edge or both than is given, and one just inside the true gap may be missed."], "on DD-RSH-CAM": ["Our DFT code then relaxed the perfect cell and 13 of the defect's structures in DD-RSH-CAM, on the same lattice. The perfect cell's atoms moved by up to 0.02 Å, which gained 0.13 eV, and the defect's structures were given the same moves beforehand. The valence-band top and the gap of 6.52 eV are DD-RSH-CAM's by our DFT code for the crystal's own cell, whose atoms were relaxed likewise, but on a k-mesh and with its symmetry kept. That widened the gap by 0.09 eV. DD-RSH-CAM's share of exact exchange falls from 100% at short range to 22% at long range, which is the inverse of the crystal's electronic permittivity, and is half way between at 0.3 Å. Where a band edge is made of d levels whose shell isn't full, DD-RSH-CAM's gap can be far too wide: by 1 to 3 eV in the monoxides from MnO to NiO (Liu et al., 2020, J. Phys.: Condens. Matter 32, 015502). In our tests it is 0.7 eV too wide in TiO₂, whose shell is empty, and in LiCoO₂, whose cobalt has no moment, it is 6.5 eV where HSE06 gives 4.2.", "At each structure's end our DFT code searched for a lower electronic state, with the net spin free. The atoms were held in that search, so it can miss a state that is lower only once they have moved. For the states that count it found none more than 0.03 eV lower.", "With r²SCAN, VASP also relaxed the states that are stable or nearly so in a larger supercell, of 144 atoms whose images lie 13.7 Å apart, and corrected them likewise. That changed their energies by +0.08 eV at +5, −0.06 eV at +4, +0.23 eV at +3, +0.16 eV at +2, +0.10 eV at +1, 0.00 eV at 0, +0.05 eV at −1, −0.01 eV at −2, +0.04 eV at −3, +0.18 eV at −4 and +0.23 eV at −5. DD-RSH-CAM wasn't run in that cell, and its energies at those charges are given the same changes. A still larger cell might move a level by up to as much again, either way. Any other charge takes the change of the nearest one that was repeated.", "As the Fermi level rises through the gap, the defect's charge goes from +5 to +3, then −1, then −3, then −4, then −5. (+5/+3) lies 3.67 eV above the valence-band top and 2.85 eV below the conduction-band bottom. It takes more than one electron at once (negative U), and there the charge +4 lies 1.56 eV higher. (+3/−1) lies 4.73 eV above the valence-band top and 1.79 eV below the conduction-band bottom. It takes more than one electron at once (negative U), and there the charge +2 lies 0.70 eV higher, +1 lies 0.75 eV higher and 0 lies 0.96 eV higher. (−1/−3) lies 4.91 eV above the valence-band top and 1.61 eV below the conduction-band bottom. It takes more than one electron at once (negative U), and there the charge −2 lies 0.99 eV higher. (−3/−4) lies 5.65 eV above the valence-band top and 0.87 eV below the conduction-band bottom. (−4/−5) lies 5.68 eV above the valence-band top and 0.84 eV below the conduction-band bottom.", "That puts (+5/+3) 2.65 eV, (+3/−1) 1.53 eV, (−1/−3) 1.49 eV, (−3/−4) 0.68 eV and (−4/−5) 0.54 eV below HSE06's conduction-band bottom.", "At a charge of −3, it has 2 Hf at 2.52 Å, 6 O at 2.72 to 2.78 Å and 4 Zr at 2.82 to 2.85 Å, and 2 O atoms have moved 0.9 to 1.0 Å away from it. At a charge of −4, with one unpaired electron and 65% of the atoms' spin on four Zr, it has 2 Hf at 2.51 Å, 6 O at 2.70 to 2.78 Å and 4 Zr at 2.77 Å, and 2 O atoms have moved 0.9 to 1.0 Å away from it. At a charge of −1, it has 2 O at 1.81 to 2.17 Å. At a charge of −5, it has 2 Hf at 2.48 Å, 6 O at 2.69 to 2.79 Å and 4 Zr at 2.72 Å, and 2 O atoms have moved 0.9 Å away from it. At a charge of +3, it has 3 O at 1.58 Å, and one Zr atom has moved 1.8 Å away from it.", "At a charge of +1 it can rearrange, but the best such structure that was found misses being stable by 0.75 eV where it comes nearest: it has 2 O at 1.65 Å, and one Hf atom has moved 1.6 Å away from it.", "The defect's own relaxation in DD-RSH-CAM gained 0.09 eV at +5, 0.10 eV at +4, 0.06 eV at +3, 0.12 eV at +2, 0.09 eV at +1, 0.04 eV at 0, 0.05 eV at −1, 0.14 eV at −2, 0.06 eV at −3, 0.06 eV at −4 and 0.05 eV at −5.", "At a charge of −4 the defect can capture a hole from the valence-band top, which frees 5.65 eV. The atoms then move, by 1.7 amu^½ Å in mass-weighted distance, and give 0.66 eV to phonons, so the emission peaks at 4.99 eV. Of that relaxation, 0.32 eV is the correction for the cell's size, mostly for the ions' polarisation beyond it. The motion and its forces are only those within the cell. By the forces that set off that motion, the phonons' mean energy is 65 meV, and so the Huang–Rhys factor is 10. That makes the band 0.49 eV wide at half its height in the cold, and 0.53 eV at 300 K. The two states' parabolas cross 9.5 eV up, which is the classical barrier to capture without light. Any error in DD-RSH-CAM's gap passes into these energies. Stiff modes rule the phonons' mean energy, so the Huang–Rhys factor is a lower bound. This hybrid's light, as it's calculated here, wasn't checked against measurement.", "At a charge of +5 the correction for the cell's size is 1.6 eV. It takes the charge as a point, and hasn't been tested here at so high a charge, so what rests on that state is less sure than usual. The search stops at a charge of −5, though the defect may have room for more electrons. So a level may be missing where the Fermi level is high.", "The charge −4 is stable by only 0.01 eV, which is within this method's error, so it may not be stable at all."]}, "run_times": ["HSE06 single point, with a search for lower states, in our DFT code, 2 runs (72 to 73 atoms): 204 to 493 s each on 8 vCPUs (AMD EPYC).", "HSE06 relaxation, with a search for lower states, in our DFT code, 14 runs (72 to 73 atoms): 308 to 8,821 s each on 8 vCPUs (AMD EPYC, Intel Xeon).", "HSE06 band edges of the host in our DFT code (6 atoms): 9 s on 16 vCPUs (AMD EPYC).", "HSE06 relaxation of the host's own cell in our DFT code (6 atoms): 38 s on 8 vCPUs (Intel Xeon).", "HSE06 band edges of the host in our DFT code (6 atoms): 15 s on 8 vCPUs (AMD EPYC).", "DD-RSH-CAM single point, with a search for lower states, in our DFT code, 2 runs (72 to 73 atoms): 300 to 762 s each on 8 vCPUs (AMD EPYC).", "DD-RSH-CAM relaxation, with a search for lower states, in our DFT code, 14 runs (72 to 73 atoms): 475 to 9,974 s each on 8 vCPUs (AMD EPYC, Intel Xeon).", "DD-RSH-CAM band edges of the host in our DFT code (6 atoms): 15 s on 16 vCPUs (AMD EPYC).", "DD-RSH-CAM relaxation of the host's own cell in our DFT code (6 atoms): 37 s on 8 vCPUs (AMD EPYC).", "DD-RSH-CAM band edges of the host in our DFT code (6 atoms): 45 s on 8 vCPUs (Intel Xeon).", "HSE06 single point of a reference in our DFT code (4 atoms): 20 s on 8 vCPUs (AMD EPYC).", "r²SCAN single point, with a search for lower states, in our DFT code, 7 runs (72 to 73 atoms): 51 to 220 s each on 8 vCPUs (AMD EPYC, Intel Xeon).", "r²SCAN single point of a reference in our DFT code (4 atoms): 3 s on 8 vCPUs (AMD EPYC).", "G₀W₀ of the host in our DFT code (6 atoms): 7 s on 16 vCPUs (AMD EPYC).", "G₀W₀ of a doped supercell in our DFT code, 5 runs (73 atoms): 62 to 253 s each on 16 vCPUs (AMD EPYC, Intel Xeon)."]}